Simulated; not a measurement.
{"formula": "YCoC", "space_group": "P4_2/mmc", "property": "lattice thermal conductivity", "of": {"temperature_K": 300}, "method": {"name": "the phonons' Boltzmann equation with three-phonon, four-phonon and isotope scattering but none by electrons or spins, and wave-like tunnelling between branches, on forces from r²SCAN", "program": "The DFT code, phono3py 4.13 and FourPhonon 1.3, with our own scripts for the force constants", "known_error": "In our test on six metals, against the lattice's part in published calculations that have the electrons' scattering, three came within 15% and three were about 2 to 4 times too high, and four carbides and nitrides that we checked for their high values were 4 to 9 times too high."}, "notes": ["The crystal is taken as perfectly ordered, and any mixing of its elements on one kind of site, as in a solid solution, would usually lower the conductivity, and greatly if their masses differ widely.", "The conductivity is a mean over directions, for the perfect lattice as it is at 0 K, whether or not that survives to this temperature.", "The force constants were fitted to the forces in 28 randomly displaced supercells, without the long-range forces of Born charges, which need a gap.", "In r²SCAN the crystal has no gap, or one of under 0.1 eV. Heat that electrons carry, which is most of a good metal's, is left out, and so is their scattering of phonons. In our test, InAs, InSb and black phosphorus, whose calculated gaps are under 0.1 eV, came within 13% of their measured conductivities. Cu, TiC and θ-TaN came within 15% of the lattice's part in published calculations that have that scattering, but W was 4 times as high. Al was about 2 to 3.5 times as high as published even without it.", "The strongest bonds set the cubic forces' share, which says little of a loosely held atom.", "The carriers' medians are weighted by the heat that each mode carries, and that of the free path needn't be the product of the other two. These medians follow whichever modes still carry the heat, so more scattering can raise them.", "The carriers' speed along a direction is only its part that way, and the figures that name no direction are of the mean.", "Branches are counted from the lowest at each wavevector.", "The phonons' mesh has 2,025 wavevectors, and a listed mode's share of the heat is that of all its equivalent wavevectors together. The modes nearest Γ also stand for the longer waves that the mesh misses, so their shares, and those of the lowest frequencies, depend on the mesh.", "Tunnelling between branches is in the conductivity, and is left out of the shares of the heat and of the medians. Tunnelling isn't calculated again for any figure in grains, with one isotope or without four-phonon scattering.", "The grains' walls are taken to scatter every phonon.", "The heat capacity and the diffusivity too are the vibrations' alone.", "The supercells' electrons are smeared by 0.2 eV, which weakens any anomaly that comes from the Fermi surface.", "Wavevectors q are in the reciprocal axes of the conventional cell.", "The remaining notes are on the crystal's structure and ground state.", "r²SCAN can give a metal moments that are too large, or that the real one lacks, and can choose the wrong order."], "structure": {"cell": {"a": 3.632, "c": 6.946}, "sites": [["Y", "2e", 0, 0, 0.25], ["Co", "2b", 0.5, 0.5, 0], ["C", "2c", 0, 0.5, 0]], "relaxed_in": "r²SCAN", "starting_structure": "a calculated one from the Materials Project"}, "values": {"conductivity_W_per_m_K": 37, "conductivity_by_axis_W_per_m_K": {"a": 47, "b": 47, "c": 16}, "isotopically_pure_conductivity_W_per_m_K": 37, "conductivity_in_100_nm_grains_W_per_m_K": 23, "lattice_thermal_diffusivity_mm2_per_s": 17, "isochoric_heat_capacity_MJ_per_m3_K": 2.18, "heat_carriers": {"median_free_path_nm": 53, "median_speed_km_per_s": 2.8, "median_lifetime_ps": 21, "percent_of_heat_capacity_that_carries_half_the_heat": 7.9}, "heat_carriers_along_the_best_direction": {"median_speed_km_per_s": 2.5, "median_lifetime_ps": 20, "percent_of_heat_capacity_that_carries_half_the_heat": 4.1}, "heat_carriers_along_the_worst_direction": {"median_speed_km_per_s": 1.6, "median_lifetime_ps": 28, "percent_of_heat_capacity_that_carries_half_the_heat": 1.4}, "frequency_below_which_heat_is_carried_cm-1": {"50%": 149, "90%": 288}, "percent_of_heat_by_frequency_cm-1": {"0 to 50": 8, "50 to 100": 16, "100 to 150": 27, "150 to 200": 30, "200 to 250": 8, "250 to 300": 3, "300 to 350": 3, "350 to 400": 0, "400 to 450": 0, "over 450": 5}, "percent_of_heat_by_branch": {"1": 10, "2": 10, "3": 15, "4": 8, "5": 9, "6": 16, "7 to 18": 31}, "modes_that_carry_the_most_heat": [{"branch": 3, "at": "q = (1/15, 0, 1/9)", "equivalent_wavevectors": 8, "frequency_cm-1": 50, "speed_km_per_s": 5.7, "lifetime_ps": 40, "percent_of_heat": 1.0}, {"branch": 3, "at": "q = (0, 0, 1/9)", "equivalent_wavevectors": 2, "frequency_cm-1": 32, "speed_km_per_s": 5.9, "lifetime_ps": 130, "percent_of_heat": 0.9}, {"branch": 6, "at": "q = (1/3, 1/15, 1/9)", "equivalent_wavevectors": 16, "frequency_cm-1": 155, "speed_km_per_s": 5.2, "lifetime_ps": 27, "percent_of_heat": 0.8}, {"branch": 6, "at": "q = (7/15, 1/15, 4/9)", "equivalent_wavevectors": 16, "frequency_cm-1": 154, "speed_km_per_s": 5.7, "lifetime_ps": 22, "percent_of_heat": 0.7}, {"branch": 3, "at": "q = (1/15, 1/15, 1/9)", "equivalent_wavevectors": 8, "frequency_cm-1": 57, "speed_km_per_s": 5.0, "lifetime_ps": 42, "percent_of_heat": 0.7}, {"branch": 3, "at": "q = (1/15, 1/15, 0)", "equivalent_wavevectors": 4, "frequency_cm-1": 51, "speed_km_per_s": 5.3, "lifetime_ps": 66, "percent_of_heat": 0.7}, {"branch": 6, "at": "q = (4/15, 1/15, 1/9)", "equivalent_wavevectors": 16, "frequency_cm-1": 155, "speed_km_per_s": 4.9, "lifetime_ps": 27, "percent_of_heat": 0.7}, {"branch": 3, "at": "q = (1/15, 0, 0)", "equivalent_wavevectors": 4, "frequency_cm-1": 43, "speed_km_per_s": 6.2, "lifetime_ps": 39, "percent_of_heat": 0.7}], "heat_capacity_weighted_anharmonic_linewidth_percent_of_frequency": 0.3, "cubic_forces_at_classical_thermal_displacements_percent_of_harmonic": 15, "four_phonon_percent_of_heat_carrying_phonons_scattering": 10, "tunnelling_percent_of_conductivity": 1}, "ground_state": {"method": "r²SCAN", "program": "dft", "energy_above_hull_meV_per_atom": 0, "magnetic_order": "antiferromagnetic"}, "notes_on_the_results": {"notes": ["The forces are those of its antiferromagnetic order at 0 K. Its spins then have less symmetry than the crystal, so the fit averages the force constants over their domains, and misses the harmonic forces by 2.0%. Heat that the spins carry is left out, and so is their scattering of phonons.", "The conductivity would be 14% higher without four-phonon scattering, and 6% lower in the relaxation-time approximation.", "Our own correction for the longest sound waves, which phono3py's mesh samples poorly, gives 3% of the conductivity.", "A separate calculation of its harmonic spectrum, by frozen waves, found no imaginary mode at its own wavevectors."]}, "run_times": {"this_property": ["Drawing of randomly displaced supercells: 1 s on 4 vCPUs (AMD EPYC).", "r²SCAN single point, 30 runs (spin-polarised): from 7.1 min (72 atoms, 18 k-points) to 3.4 h (120 atoms, 16 k-points) on 16 vCPUs, summing to 26 h.", "r²SCAN single point, 2 runs (120 atoms, 40 k-points, spin-polarised): 63 to 64 min each on 32 vCPUs (Intel Xeon).", "phono3py and FourPhonon, phonon Boltzmann transport with three-phonon scattering and randomly sampled four-phonon processes, after a fit of force constants to given forces (6 atoms, 2,025 three-phonon q-points): 3.6 min on 16 vCPUs (AMD EPYC).", "Together these used 484 vCPU-hours."]}}